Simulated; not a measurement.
{"formula": "La2Y3Rh2", "space_group": "C2/m", "property": "plasma frequency and Fermi velocity", "method": {"name": "r²SCAN", "program": "The DFT code and BoltzTraP2 26.3.1", "known_error": "In our tests on 28 metals, its plasma frequencies missed the measured ones by 13% in the median and were mostly too high, most of all in the magnets Fe and FeSn, at 1.7 and 2.6 times the measured."}, "notes": ["BoltzTraP2 interpolated the bands from 2169 irreducible k-points. The sums over the Fermi surface are at 300 K, without spin–orbit coupling. The plasma frequency is Drude's, unscreened. All electrons are taken to have one mean free path λ, which isn't calculated. Correlations that make electrons heavier are left out.", "These are the figures of the magnetic order that is given, and can change much with that order."], "caution": "The crystal's structure or ground state is in some doubt; see the notes after the results.", "structure": {"cell": {"a": 12.432, "b": 3.806, "c": 9.263, "beta": 115.46}, "sites": [["La", "4i", 0.3286, 0, 0.1978], ["Y", "2a", 0, 0, 0], ["Y", "4i", 0.1173, 0, 0.4198], ["Rh", "4i", 0.3206, 0, 0.7552]], "relaxed_in": "r²SCAN", "starting_structure": "a calculated one from the Alexandria database"}, "values": {"plasma_frequency_eV": 2.57, "rms_fermi_velocity_1e5_m_per_s": 2.87, "resistivity_times_mean_free_path_1e-16_ohm_m2": 22.8, "lowest_plasma_frequency_eV": 2.53, "highest_plasma_frequency_eV": 2.59, "resistivity_times_mean_free_path_along_best_axis_1e-16_ohm_m2": 21.9, "resistivity_times_mean_free_path_along_worst_axis_1e-16_ohm_m2": 24.1, "spin_polarisation_of_current_percent": -2}, "ground_state": {"method": "r²SCAN", "program": "dft", "energy_above_hull_meV_per_atom": 15, "magnetic_order": "ferromagnetic", "kind_of_order_is_decided_in_this_method": false}, "notes_on_the_results": {"notes": ["The plasma frequency is 2.59 eV at 5° from [10−1], 2.58 along b and 2.53 at 22° from the normal to the ab plane, with a root mean square of 2.57.", "The resistivity times λ is 21.9 × 10⁻¹⁶ Ω m² along b, 22.6 at 6° from the normal to the ab plane and 24.1 at 6° from a, with a harmonic mean of 22.8.", "The mean plasma frequency is 1.79 eV for the majority spin and 1.84 eV for the minority spin, which add in squares. In these sums the two spins have 0.46 and 0.41 states per eV and atom, with root-mean-square velocities of 2.75 and 3.00 × 10⁵ m/s. With one relaxation time, the current's spin polarisation is 2%, in favour of the minority spin.", "The remaining notes are on the crystal's structure and ground state.", "The magnetic order is undecided, since a rougher run with opposed spins, which are slight within the atomic spheres, ended near or below parallel spins and wasn't followed up. DFT often gives a metal weak moments that the real one lacks, so this one's may not be real."]}, "run_times": {"this_property": ["r²SCAN single point with band energies, 9 runs (7 atoms, 432 k-points, spin-polarised): from 39 s (bands at 320 k-points) to 70 s (bands at 765 k-points) on 16 vCPUs (AMD EPYC), summing to 7.8 min.", "BoltzTraP2, band interpolation and Boltzmann transport, 4 runs (7 atoms, 13 bands): from 4 s (111 irreducible k-points) to 23 s (2,169 irreducible k-points) on 4 vCPUs (Intel Xeon), summing to 37 s.", "Together these used 2.1 vCPU-hours."]}}